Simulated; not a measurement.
{"material": "amorphous SiO₂/largely crystalline HfO₂ with an oxide layer of 75% Lu and 25% Sr", "family": "dipole layers between amorphous silica and largely crystalline hafnia", "design": {"dopant": "Lu", "codopant": "Sr", "share": 25}, "added_cations_1e14_per_cm2": {"Lu": 5.44, "Sr": 1.81}, "method": "Learned potentials made this structure. NEP89 quenched the two films, and PET-MAD relaxed them, and then, with every mass set to 25 u, melted the middle of the stack at 5000 K, held it at 3200 K for 4.5 ps, cooled it to 1400 K in 9 ps and then to 100 K, and relaxed it. r²SCAN at 500 eV (PAW, Γ point, dipole correction) then relaxed it for up to 12 steps, towards 0.12 eV/Å. Atoms tagged 0 stayed where the potentials put them, and those tagged 2 moved as one body. The undoped stacks' and crystalline oxides' values were calculated beforehand in the DFT code, with the same PAW files. A threshold shift is the vacuum step of a blank, which is the same stack with a layer of HfO₂, less this stack's.", "check_against_measurements": "This method missed its check: for six elements, differences between mean shifts were 0.32 V off, where 0.25 was allowed and predicting no change gives 0.44. That supports a large change's direction, and not its size. The other quantities are unchecked. No measured shift was compared for Lu. Measured with Sr alone, in other stacks: the most negative of five caps of unknown dose (Kirsch et al., Applied Physics Letters, 2008), whose shifts were 0.25 to 0.6 V in size (Sivasubramani et al., VLSI Symposium 2007).", "limits": "There is no silicon channel, gate metal or fixed charge, and the layer was put at the interface by hand. The potentials have no explicit long-range electrostatics. PET-MAD's energies favour large dipoles more than r²SCAN's do, so it probably exaggerates differences between layers. The slab's free faces can set its gap. The melt's height is fixed by an assumed volume for each oxide, which the added thickness mostly repeats.", "note": "This is one small glass. Its step scatters from glass to glass by 0.6 to 1.2 V, depending on the layer, so only the mean of many is a prediction. A state's shares are as the DFT code divides it among the atoms, and another division would give other shares.", "zero_of_the_shifts": "The blank only adds HfO₂ to HfO₂, which should shift nothing, yet its vacuum step lies 0.26 ± 0.05 V from that of the stack with no layer, for an unknown cause. So the zero of these shifts is unsure by about that much, and those from the blank were mostly more negative than the measured ones.", "threshold_shift_of_all_cells_V": {"mean": -0.418, "standard_error": 0.079, "cells": 126, "mean_from_the_stack_with_no_layer": -0.154}, "r2SCAN": {"vacuum_step_hafnia_less_silica_eV": -0.461, "slab_gap_eV": 3.696, "highest_filled_state_shares": {"O": 0.94, "Si": 0.0, "Hf": 0.06, "Lu": 0.0, "Sr": 0.0}, "lowest_empty_state_shares": {"O": 0.6, "Si": 0.06, "Hf": 0.17, "Lu": 0.16, "Sr": 0.02}, "threshold_shift_V": -1.924, "largest_force_left_eV_per_angstrom": 0.116, "dopants": {"Lu": {"effective_coordination_number": 4.79, "oxygen_bond_angstrom": 2.172, "share_of_its_oxygens_on_Si": 0.45, "share_of_its_oxygens_on_Hf": 0.5}, "Sr": {"effective_coordination_number": 5.37, "oxygen_bond_angstrom": 2.549, "share_of_its_oxygens_on_Si": 0.55, "share_of_its_oxygens_on_Hf": 0.55}}, "Si_O_Si_bridges": 40, "oxygens_on_one_Si": 16, "O_O_bonds": 0}, "structure_from_the_learned_potentials": {"cell_angstrom": [10.5, 10.5, 29.0], "elements": "O Si Si Si O O O Si O O O Si Si O Si O Si Si Si O Si O O Si O O O Si Si O O O O O Si O O Si O O Si O O O O Si O O Si O O O O Si O Si O O O Si Si O O Si O O O O O O O O Hf O O Hf O O O O Hf O O Hf Hf O Hf O O O Hf O Hf O O O O O Hf O Hf O O O Hf O O Hf O O Hf Hf O O Hf O O O O Hf Hf O O O O Hf O Hf O O Hf O O O Hf O O O Hf O Hf O O Hf Lu Lu Sr O O Sr O O O O Lu Lu O O O O Lu Lu O", "tags": "1110001111100100011011100101100111000101100000110010101100000111001000012121221112122112221111122121211122121111212222112211112222121122222211211111111111111111111", "positions_angstrom": [[2.864, 5.14, 11.988], [4.135, 4.312, 11.404], [6.401, 7.386, 9.104], [1.159, 3.825, 5.925], [6.919, 7.622, 5.94], [6.469, 1.469, 6.162], [10.182, 4.303, 9.963], [9.136, 3.684, 11.09], [8.719, 10.279, 13.276], [7.39, 0.102, 10.926], [3.034, 0.673, 15.539], [8.874, 3.632, 6.25], [10.361, 4.846, 8.425], [2.086, 2.855, 14.648], [3.841, 4.795, 5.728], [1.033, 4.197, 7.511], [7.846, 0.888, 6.839], [8.223, 1.06, 9.906], [3.985, 9.022, 9.918], [4.77, 3.497, 5.329], [6.926, 6.94, 14.385], [9.794, 0.775, 10.02], [2.678, 0.783, 13.02], [8.081, 8.376, 6.824], [1.217, 0.791, 8.161], [7.148, 6.413, 10.129], [1.856, 8.238, 7.342], [3.188, 9.828, 16.521], [0.524, 10.481, 9.369], [8.982, 2.022, 6.543], [10.392, 9.069, 8.794], [7.873, 8.06, 15.1], [5.475, 8.413, 9.905], [6.013, 10.137, 13.319], [2.26, 1.358, 7.059], [3.602, 4.779, 7.328], [3.718, 9.927, 8.552], [7.297, 0.176, 12.54], [2.317, 4.683, 5.136], [8.153, 2.626, 10.325], [1.966, 1.272, 14.433], [7.567, 8.204, 8.384], [1.594, 2.268, 5.91], [10.159, 4.002, 5.298], [4.715, 6.122, 5.407], [6.066, 3.047, 6.212], [8.176, 4.782, 11.767], [3.948, 10.019, 11.227], [0.318, 7.854, 7.818], [0.245, 6.421, 8.591], [1.485, 10.427, 10.658], [8.157, 9.908, 6.283], [4.354, 2.9, 12.086], [4.162, 3.597, 8.27], [9.946, 3.081, 12.396], [6.946, 5.814, 11.607], [7.372, 3.883, 5.688], [3.384, 2.216, 7.871], [7.768, 0.681, 8.425], [3.17, 9.232, 7.176], [5.41, 7.195, 6.417], [4.006, 4.07, 9.785], [5.48, 5.193, 11.702], [2.464, 10.07, 11.892], [5.585, 6.609, 7.932], [2.811, 0.039, 6.282], [2.887, 7.878, 10.1], [9.612, 7.793, 6.697], [8.996, 4.578, 7.573], [4.389, 8.449, 6.485], [5.712, 3.369, 7.784], [7.125, 6.928, 12.772], [4.22, 10.497, 23.435], [7.208, 5.22, 20.16], [5.692, 10.498, 22.05], [5.754, 8.753, 18.536], [2.927, 8.754, 23.808], [8.212, 6.996, 21.856], [4.765, 9.71, 16.942], [9.499, 8.733, 19.678], [0.521, 1.892, 18.744], [8.215, 3.497, 21.857], [10.102, 0.192, 18.236], [4.22, 3.497, 23.438], [6.804, 5.25, 22.342], [1.894, 1.968, 20.14], [0.758, 5.201, 18.012], [5.687, 6.998, 22.048], [0.121, 1.747, 23.858], [0.12, 8.748, 23.861], [9.255, 1.717, 13.73], [4.302, 5.389, 19.967], [8.217, 3.327, 19.723], [7.089, 7.063, 18.141], [7.26, 3.896, 17.949], [2.966, 10.498, 21.85], [5.368, 8.746, 23.863], [7.038, 8.746, 20.226], [9.472, 3.497, 23.438], [2.817, 8.477, 15.694], [1.553, 5.252, 22.336], [7.077, 1.75, 20.143], [5.173, 4.98, 16.498], [9.566, 1.74, 20.113], [1.557, 1.749, 22.335], [0.436, 7.001, 22.045], [9.652, 6.25, 18.635], [6.807, 1.747, 22.343], [7.2, 10.182, 18.112], [5.374, 7.172, 14.781], [3.92, 6.797, 16.04], [8.301, 7.114, 19.82], [5.692, 3.498, 22.051], [1.706, 5.161, 20.038], [1.556, 8.75, 22.334], [0.441, 10.499, 22.045], [0.118, 5.249, 23.861], [5.365, 5.249, 23.864], [0.457, 0.739, 14.436], [3.083, 3.662, 19.775], [9.47, 6.998, 23.438], [8.218, 10.491, 21.858], [4.564, 7.02, 17.947], [8.494, 2.203, 15.414], [9.955, 3.606, 18.573], [8.422, 0.024, 19.676], [2.964, 3.5, 21.854], [9.475, 10.495, 23.437], [8.178, 5.25, 23.812], [8.181, 1.75, 23.813], [0.619, 8.828, 18.345], [2.924, 5.254, 23.807], [1.883, 6.945, 18.021], [2.727, 5.289, 15.599], [6.805, 8.748, 22.341], [2.96, 7.007, 21.852], [0.439, 3.5, 22.046], [2.928, 1.751, 23.807], [4.217, 7.0, 23.436], [5.368, 1.747, 23.864], [3.115, 7.181, 19.731], [1.61, 8.478, 20.149], [8.178, 8.747, 23.814], [5.683, 5.167, 18.491], [1.065, 4.846, 14.371], [3.674, 3.393, 16.351], [0.058, 8.634, 14.274], [0.531, 6.451, 13.232], [7.276, 1.785, 12.958], [7.031, 10.338, 15.739], [1.915, 8.758, 12.618], [10.201, 8.234, 16.672], [2.134, 10.09, 17.713], [7.542, 5.556, 15.053], [1.778, 6.847, 11.565], [8.799, 6.691, 16.596], [5.326, 2.416, 15.278], [10.435, 5.25, 16.152], [4.54, 3.38, 18.421], [4.366, 8.704, 19.854], [6.984, 3.665, 15.854], [4.923, 1.526, 13.402], [1.948, 3.425, 17.894]]}, "structure_after_r2SCAN": {"cell_angstrom": [10.5, 10.5, 29.0], "elements": "O Si Si Si O O O Si O O O Si Si O Si O Si Si Si O Si O O Si O O O Si Si O O O O O Si O O Si O O Si O O O O Si O O Si O O O O Si O Si O O O Si Si O O Si O O O O O O O O Hf O O Hf O O O O Hf O O Hf Hf O Hf O O O Hf O Hf O O O O O Hf O Hf O O O Hf O O Hf O O Hf Hf O O Hf O O O O Hf Hf O O O O Hf O Hf O O Hf O O O Hf O O O Hf O Hf O O Hf Lu Lu Sr O O Sr O O O O Lu Lu O O O O Lu Lu O", "tags": "1110001111100100011011100101100111000101100000110010101100000111001000012121221112122112221111122121211122121111212222112211112222121122222211211111111111111111111", "positions_angstrom": [[2.861, 5.047, 11.968], [4.136, 4.224, 11.399], [6.415, 7.361, 9.098], [1.159, 3.825, 5.925], [6.919, 7.622, 5.94], [6.469, 1.469, 6.162], [10.2, 4.276, 9.959], [9.152, 3.638, 11.091], [8.705, 10.075, 13.159], [7.395, -0.003, 10.834], [2.883, 0.442, 15.504], [8.874, 3.632, 6.25], [10.361, 4.846, 8.425], [1.92, 2.599, 14.526], [3.841, 4.795, 5.728], [1.033, 4.197, 7.511], [7.846, 0.888, 6.839], [8.228, 1.03, 9.903], [3.996, 8.964, 9.883], [4.77, 3.497, 5.329], [6.772, 6.783, 14.27], [9.806, 0.782, 10.02], [2.613, 0.579, 12.974], [8.081, 8.376, 6.824], [1.217, 0.791, 8.161], [7.13, 6.319, 10.068], [1.856, 8.238, 7.342], [3.063, 9.538, 16.404], [0.515, 10.477, 9.354], [8.982, 2.022, 6.543], [10.392, 9.069, 8.794], [7.677, 7.873, 15.062], [5.493, 8.383, 9.905], [5.995, 9.904, 13.174], [2.26, 1.358, 7.059], [3.602, 4.779, 7.328], [3.718, 9.927, 8.552], [7.289, -0.028, 12.449], [2.317, 4.683, 5.136], [8.149, 2.592, 10.331], [1.852, 1.015, 14.37], [7.567, 8.204, 8.384], [1.594, 2.268, 5.91], [10.159, 4.002, 5.298], [4.715, 6.122, 5.407], [6.066, 3.047, 6.212], [8.201, 4.749, 11.742], [3.922, 9.923, 11.219], [0.318, 7.854, 7.818], [0.245, 6.421, 8.591], [1.479, 10.36, 10.623], [8.157, 9.908, 6.283], [4.302, 2.785, 12.033], [4.162, 3.597, 8.27], [9.942, 3.008, 12.404], [6.942, 5.736, 11.554], [7.372, 3.883, 5.688], [3.384, 2.216, 7.871], [7.768, 0.681, 8.425], [3.17, 9.232, 7.176], [5.41, 7.195, 6.417], [3.992, 4.058, 9.777], [5.508, 5.052, 11.701], [2.416, 9.894, 11.836], [5.585, 6.609, 7.932], [2.811, 0.039, 6.282], [2.901, 7.812, 10.016], [9.612, 7.793, 6.697], [8.996, 4.578, 7.573], [4.389, 8.449, 6.485], [5.712, 3.369, 7.784], [7.067, 6.893, 12.67], [4.093, 10.11, 23.21], [7.068, 4.84, 19.931], [5.565, 10.111, 21.825], [5.631, 8.389, 18.348], [2.8, 8.367, 23.582], [8.085, 6.609, 21.631], [4.638, 9.428, 16.809], [9.375, 8.354, 19.466], [0.389, 1.526, 18.523], [8.088, 3.11, 21.632], [9.973, -0.186, 18.034], [4.093, 3.11, 23.213], [6.677, 4.863, 22.116], [1.753, 1.602, 19.917], [0.627, 4.827, 17.775], [5.56, 6.611, 21.823], [-0.006, 1.36, 23.633], [-0.007, 8.361, 23.635], [9.217, 1.525, 13.654], [4.179, 5.01, 19.753], [8.079, 2.952, 19.492], [6.967, 6.697, 17.931], [7.131, 3.551, 17.698], [2.839, 10.111, 21.624], [5.24, 8.359, 23.638], [6.917, 8.357, 20.011], [9.345, 3.11, 23.213], [2.711, 8.221, 15.52], [1.426, 4.864, 22.111], [6.95, 1.381, 19.908], [5.046, 4.667, 16.261], [9.436, 1.378, 19.885], [1.43, 1.362, 22.11], [0.309, 6.613, 21.82], [9.549, 5.902, 18.423], [6.68, 1.36, 22.118], [7.084, 9.819, 17.935], [5.199, 6.921, 14.591], [3.755, 6.49, 15.856], [8.179, 6.741, 19.609], [5.565, 3.111, 21.826], [1.584, 4.783, 19.802], [1.429, 8.363, 22.108], [0.314, 10.112, 21.819], [-0.009, 4.862, 23.635], [5.238, 4.862, 23.639], [0.36, 0.45, 14.35], [2.951, 3.281, 19.552], [9.342, 6.611, 23.212], [8.091, 10.104, 21.632], [4.442, 6.67, 17.742], [8.436, 1.987, 15.309], [9.831, 3.256, 18.369], [8.315, -0.348, 19.472], [2.837, 3.113, 21.628], [9.347, 10.108, 23.212], [8.051, 4.863, 23.586], [8.054, 1.363, 23.587], [0.497, 8.448, 18.159], [2.797, 4.866, 23.582], [1.781, 6.564, 17.784], [2.588, 4.992, 15.378], [6.678, 8.361, 22.116], [2.833, 6.62, 21.626], [0.312, 3.113, 21.82], [2.801, 1.363, 23.581], [4.09, 6.612, 23.211], [5.241, 1.36, 23.638], [2.997, 6.799, 19.516], [1.489, 8.079, 19.934], [8.051, 8.36, 23.589], [5.558, 4.818, 18.283], [0.925, 4.59, 14.118], [3.541, 3.08, 16.143], [-0.082, 8.385, 14.123], [0.42, 6.248, 13.003], [7.262, 1.585, 12.876], [6.859, 10.186, 15.644], [1.845, 8.572, 12.506], [10.118, 7.878, 16.457], [2.005, 9.746, 17.594], [7.4, 5.355, 14.835], [1.724, 6.693, 11.414], [8.679, 6.384, 16.411], [5.225, 2.075, 15.088], [10.29, 4.924, 15.911], [4.411, 3.037, 18.183], [4.254, 8.31, 19.672], [6.828, 3.427, 15.608], [4.837, 1.253, 13.194], [1.823, 3.06, 17.666]]}, "run_times": ["melt and quench of 2 cells with the learned potential PET-MAD, 64 runs (163 atoms): 2,035 to 5,457 s each on 4 vCPUs (AMD EPYC, Intel Xeon).", "r²SCAN relaxation, 127 runs (163 atoms): 138 to 1,285 s each on 16 vCPUs (AMD EPYC, Intel Xeon).", "HSE06 single point, 4 runs (163 atoms): 678 to 1,212 s each on 16 vCPUs (Intel Xeon)."]}